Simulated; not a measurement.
{"formula": "Cu4CrSe4", "space_group": "I-42m", "property": "lattice thermal conductivity", "of": {"temperature_K": 300}, "method": {"name": "the phonons' Boltzmann equation with three-phonon, four-phonon and isotope scattering but none by electrons or spins, and wave-like tunnelling between branches, on forces from r²SCAN", "program": "The DFT code, phono3py 4.13 and FourPhonon 1.3, with our own scripts for the force constants", "known_error": "In our test on six metals, against the lattice's part in published calculations that have the electrons' scattering, three came within 15% and three were about 2 to 4 times too high, and four carbides and nitrides that we checked for their high values were 4 to 9 times too high."}, "notes": ["The crystal is taken as perfectly ordered, and any mixing of its elements on one kind of site, as in a solid solution, would usually lower the conductivity, and greatly if their masses differ widely.", "The conductivity is a mean over directions, for the perfect lattice as it is at 0 K, whether or not that survives to this temperature.", "The force constants were fitted to the forces in 130 randomly displaced supercells, without the long-range forces of Born charges, which need a gap.", "The forces are those of the ferromagnetic state that was calculated, at 0 K. Heat that the spins carry is left out, and so is their scattering of phonons. That scattering would lower the lattice's part, above all where the spins are disordered.", "In r²SCAN the crystal has no gap, or one of under 0.1 eV. Heat that electrons carry, which is most of a good metal's, is left out, and so is their scattering of phonons. In our test, InAs, InSb and black phosphorus, whose calculated gaps are under 0.1 eV, came within 13% of their measured conductivities. Cu, TiC and θ-TaN came within 15% of the lattice's part in published calculations that have that scattering, but W was 4 times as high. Al was about 2 to 3.5 times as high as published even without it. TiN, HfN, TaC and NbC, which were checked for their high values, were 4 to 9 times as high as published lattice parts.", "The strongest bonds set the cubic forces' share, which says little of a loosely held atom.", "The carriers' medians are weighted by the heat that each mode carries, and that of the free path needn't be the product of the other two. These medians follow whichever modes still carry the heat, so more scattering can raise them.", "Branches are counted from the lowest at each wavevector.", "The phonons' mesh has 1,210 wavevectors, and a listed mode's share of the heat is that of all its equivalent wavevectors together. The modes nearest Γ also stand for the longer waves that the mesh misses, so their shares, and those of the lowest frequencies, depend on the mesh.", "Tunnelling between branches is in the conductivity, and is left out of the shares of the heat and of the medians.", "An element's sites are numbered in the order in which the structure lists them.", "The heat capacity and the diffusivity too are the vibrations' alone.", "The supercells' electrons are smeared by 0.2 eV, which weakens any anomaly that comes from the Fermi surface.", "Wavevectors q are in the reciprocal axes of the conventional cell.", "The remaining notes are on the crystal's structure and ground state.", "r²SCAN can give a metal moments that are too large, or that the real one lacks, and can choose the wrong order."], "caution": "Some of these results are doubtful; see the notes after them.", "values": {"conductivity_W_per_m_K": 2.8, "conductivity_by_axis_W_per_m_K": {"a": 2.9, "b": 2.9, "c": 2.6}, "isotopically_pure_conductivity_W_per_m_K": 2.8, "conductivity_in_100_nm_grains_W_per_m_K": 1.5, "conductivity_by_axis_within_one_100_nm_grain_W_per_m_K": {"a": 1.5, "b": 1.5, "c": 1.4}, "frequency_below_which_heat_is_carried_in_100_nm_grains_cm-1": {"50%": 37, "90%": 76}, "percent_of_heat_by_the_lowest_three_branches_in_100_nm_grains": 81, "lattice_thermal_diffusivity_mm2_per_s": 1.4, "isochoric_heat_capacity_MJ_per_m3_K": 2.03, "heat_carriers": {"median_free_path_nm": 90, "median_speed_km_per_s": 2.1, "median_lifetime_ps": 33, "percent_of_heat_capacity_that_carries_half_the_heat": 0.3}, "frequency_below_which_heat_is_carried_cm-1": {"50%": 27, "90%": 62}, "percent_of_heat_by_frequency_cm-1": {"0 to 20": 31, "20 to 30": 26, "30 to 40": 17, "40 to 50": 12, "50 to 60": 4, "60 to 70": 3, "70 to 80": 3, "over 80": 4}, "percent_of_heat_by_branch": {"1": 34, "2": 33, "3": 22, "4": 2, "5": 1, "6": 3, "7 to 27": 4}, "modes_that_carry_the_most_heat": [{"branch": 3, "at": "q = (1/11, 0, 0)", "equivalent_wavevectors": 4, "frequency_cm-1": 21, "speed_km_per_s": 3.8, "lifetime_ps": 93, "percent_of_heat": 7.0}, {"branch": 1, "at": "q = (1/11, 0, 0)", "equivalent_wavevectors": 4, "frequency_cm-1": 12, "speed_km_per_s": 2.2, "lifetime_ps": 260, "percent_of_heat": 6.5}, {"branch": 2, "at": "q = (1/11, 0, 1/5)", "equivalent_wavevectors": 8, "frequency_cm-1": 19, "speed_km_per_s": 2.3, "lifetime_ps": 78, "percent_of_heat": 3.8}, {"branch": 3, "at": "q = (1/11, 0, 1/5)", "equivalent_wavevectors": 8, "frequency_cm-1": 33, "speed_km_per_s": 3.9, "lifetime_ps": 26, "percent_of_heat": 3.8}, {"branch": 2, "at": "q = (1/11, 0, 0)", "equivalent_wavevectors": 4, "frequency_cm-1": 13, "speed_km_per_s": 2.4, "lifetime_ps": 120, "percent_of_heat": 3.4}, {"branch": 2, "at": "q = (0, 0, 1/5)", "equivalent_wavevectors": 2, "frequency_cm-1": 13, "speed_km_per_s": 2.2, "lifetime_ps": 220, "percent_of_heat": 3.2}, {"branch": 1, "at": "q = (0, 0, 1/5)", "equivalent_wavevectors": 2, "frequency_cm-1": 13, "speed_km_per_s": 2.2, "lifetime_ps": 220, "percent_of_heat": 3.2}, {"branch": 2, "at": "q = (1/11, 1/11, 0)", "equivalent_wavevectors": 4, "frequency_cm-1": 17, "speed_km_per_s": 2.2, "lifetime_ps": 140, "percent_of_heat": 3.0}], "heat_capacity_weighted_anharmonic_linewidth_percent_of_frequency": 4.6, "cubic_forces_at_classical_thermal_displacements_percent_of_harmonic": 27, "four_phonon_percent_of_heat_carrying_phonons_scattering": 13, "tunnelling_percent_of_conductivity": 4}, "structure": {"cell": {"a": 5.578, "c": 11.234}, "sites": [["Cu", "4c", 0, 0.5, 0], ["Cu", "4e", 0, 0, 0.2461], ["Cr", "2a", 0, 0, 0], ["Se", "8i", 0.2502, 0.2502, 0.1252]], "relaxed_in": "r²SCAN", "starting_structure": "a calculated one from the Alexandria database"}, "ground_state": {"method": "r²SCAN", "program": "dft", "energy_above_hull_meV_per_atom": 89, "magnetic_order": "ferromagnetic"}, "notes_on_the_results": {"notes": ["Its phonons live so long that scattering by electrons, which is left out, may well dominate. So the conductivity may be several times too high, and fall too fast with temperature.", "The conductivity would be 15% higher without four-phonon scattering, and unchanged in the relaxation-time approximation.", "Our own correction for the longest sound waves, which phono3py's mesh samples poorly, gives 17% of the conductivity.", "The grains' walls are taken to scatter every phonon. The conductivity in grains includes 0.12 W/(m K) of tunnelling, which was calculated again with the walls' scattering added to the modes' widths. The values by axis within one grain include tunnelling.", "Tunnelling isn't calculated again for the mean values without four-phonon scattering and with one isotope of each element, but is held at 0.12 W/(m K).", "By the fitted force constants, the lowest optical mode at Γ is 64 cm⁻¹, moving the atoms mostly perpendicular to c, with 55% of its kinetic energy on Cu (28% on Cu1 and 28% on Cu2) and 45% on Se; and the lowest mode of the waves that double the cell, at q = (1/2, 1/2, 0), is 43 cm⁻¹, moving the atoms mostly perpendicular to c, with 50% of its kinetic energy on Cu (50% on Cu1) and 50% on Se. A mode can be low because its atoms are heavy, so these shares needn't show which atom is held most loosely.", "At 300 K its phonons are strongly damped. Heat then also shifts their frequencies, which is left out, and can change the value by a third or more.", "A separate calculation of its harmonic spectrum, by frozen waves, found no imaginary mode at its own wavevectors."]}, "run_times": {"this_property": ["Drawing of randomly displaced supercells: 1 s on 4 vCPUs (AMD EPYC).", "r²SCAN single point, 136 runs (spin-polarised): from 27 s (27 atoms, 40 k-points) to 2.4 min (45 atoms, 60 k-points) on 16 vCPUs, summing to 2.7 h.", "phono3py and FourPhonon, phonon Boltzmann transport with three-phonon scattering and randomly sampled four-phonon processes, after a fit of force constants to given forces (9 atoms, 1,210 three-phonon q-points): 3.1 min on 16 vCPUs (Intel Xeon).", "Together these used 44 vCPU-hours."]}}